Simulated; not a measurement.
{"formula": "Bi4Ge3O12", "space_group": "I-43d", "property": "relaxed structure and ground state", "method": {"name": "B3LYP", "program": "dft", "in_general": "The crystal is relaxed with density functional theory in a plane-wave PAW code, using B3LYP, a hybrid functional that was fitted to molecules, with a fifth of exact exchange, with spin. DFT starts from a learned potential's guess (PET-MAD or PET-OMat) where that lies near the starting structure, and from the starting structure too where the guess goes far. A few collinear magnetic orders are tried wherever a moment survives, and the relaxation keeps the starting symmetry unless such an order lowers it. All this is at 0 K, for perfectly ordered crystals, without zero-point energy, spin–orbit coupling, a Hubbard U or long-range dispersion forces. Here r²SCAN relaxes each crystal first and searches its magnetic orders. B3LYP then relaxes it again on a coarser k-mesh, and its energy is corrected to the usual mesh by the change that r²SCAN shows between the two. In HSE06, where we tested it, that leaves an error of about 2 meV per atom in an insulator, and up to 20 in a metal. Where both functionals give a crystal no moments and a gap of over 0.15 eV, and r²SCAN shows that the coarser mesh displaces its structure, that is corrected in the same way.", "caveats": ["Spin–orbit coupling, which is left out, may narrow this gap. In our tests on 266 insulators with bismuth, pooled over methods from PBE and r²SCAN to hybrids and G₀W₀, it took 0.45 eV off the gap in the median, and up to 1.7."]}, "structure": {"cell": {"a": 10.75}, "sites": [["Bi", "16c", 0.0915, 0.0915, 0.0915], ["Ge", "12a", 0.375, 0, 0.25], ["O", "48e", 0.0386, 0.1217, 0.6824]], "relaxed_in": "B3LYP", "starting_structure": "a measured one from the Crystallography Open Database", "before_relaxation": {"space_group": "I-43d", "cell": {"a": 10.524}, "sites": [["Bi", "16c", 0.0875, 0.0875, 0.0875], ["Ge", "12a", 0.375, 0, 0.25], ["O", "48e", 0.0377, 0.1233, 0.6805]]}}, "values": {"volume_Å3_per_atom": 16.35, "density_g_per_cm3": 6.66, "formation_energy_eV_per_atom": -1.533, "band_gap_eV": 5.24, "least_direct_gap_eV": 5.3, "magnetic_order": "none"}, "measured": ["Measured at an unlisted temperature: a = 10.524 Å (Kristallografiya 35, 361, 1990; COD 1536787). The relaxed volume is 6.6% larger. In the measured cell, the relaxed fractional coordinates put every atom within 0.08 Å of its measured place."], "notes_on_the_results": {"notes": ["Relaxed Bi₄Ge₃O₁₂: space group I-43d, 38 atoms in the primitive cell, 16.35 Å³ per atom, 6.66 g/cm³", "Neighbours: Bi has 6 O (3 at 2.17 and 3 at 2.70 Å) [BiO₃ trigonal pyramid]. Ge has 4 O at 1.76 Å [GeO₄ tetrahedron, angles 106 to 116°]. O has 1 Ge at 1.76 Å and 2 Bi at 2.17 and 2.70 Å. The shortest Bi–Ge distance is 3.63 Å and Bi–Bi 3.93 Å.", "Formation energy: −1.533 eV per atom, from rhombohedral Bi (space group R-3m), Ge (space group Fd-3m) and O₂ molecules.", "Magnetism: no moments.", "r²SCAN had relaxed the crystal to 15.42 Å³ per atom.", "Band gap (B3LYP): 5.24 eV, indirect, from H to a point near k = (0.53, 0, 0). At their nearest, the two edges' k-points lie 0.27 Å⁻¹ apart. The least direct gap is 5.30 eV, at a point near k = (0.77, 0, 0). Spin–orbit coupling, which is left out, may narrow this gap. In our tests on 266 insulators with bismuth, pooled over methods from PBE and r²SCAN to hybrids and G₀W₀, it took 0.45 eV off the gap in the median, and up to 1.7. On this structure r²SCAN's gap is 4.08 eV, and its least direct gap is 4.14 eV. Here k is in the reciprocal axes of the conventional cell."]}, "run_times": {"this_calculation": ["The learned potential PET-MAD, first guess at the structure, which DFT may not use (38 atoms): 11 s on 4 vCPUs (AMD EPYC).", "r²SCAN single point, 4 runs (38 atoms): from 16 s (2×2×2 k-mesh) to 1.7 min (3×3×3 k-mesh, spin-polarised) on 4 vCPUs, summing to 4.2 min.", "r²SCAN relaxation (38 atoms, 3×3×3 k-mesh, 6 steps): 32 s on 16 vCPUs (Intel Xeon).", "B3LYP relaxation (38 atoms, 2×2×2 k-mesh, 5 steps): 3.2 min on 16 vCPUs (AMD EPYC).", "r²SCAN single point with band energies, 3 runs (38 atoms, 3×3×3 k-mesh): from 24 s (bands at 19 k-points) to 29 s (bands at 23 k-points) on 16 vCPUs (AMD EPYC), summing to 80 s.", "B3LYP single point with band energies (38 atoms, 2×2×2 k-mesh, bands at 2 k-points): 77 s on 16 vCPUs (AMD EPYC).", "Together these used 2.0 vCPU-hours."]}}